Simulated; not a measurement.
{"formula": "Na2MnP2O7", "space_group": "P1", "property": "band gap", "method": {"name": "HSE06, without phonons or spin–orbit coupling", "program": "dft"}, "notes": ["The least direct gap is taken within one spin.", "Excitations within a partly filled d shell can absorb light far below this gap.", "Coordinates of k are in the reciprocal axes of the conventional cell.", "The remaining notes are on the crystal's structure and ground state.", "r²SCAN+U can choose the wrong magnetic order, or give one to a crystal that really has none."], "caution": "The crystal's structure or ground state is in some doubt; see the notes after the results.", "values": {"band_gap_eV": 4.8, "gap_type": "between opposite spins", "valence_top_at": "zone-boundary point k = (0, 0, 0.5)", "conduction_bottom_at": "Γ", "least_direct_gap_eV": 4.82, "least_direct_gap_at": "Γ", "sizes_of_the_largest_moments_within_atomic_spheres_μB": {"Mn": 4.29}}, "structure": {"cell": {"a": 6.662, "b": 9.561, "c": 11.008, "alpha": 64.92, "beta": 86.01, "gamma": 73.06}, "sites": [["Na", "1a", 0, 0, 0], ["Na", "1a", -0.0437, 0.6092, 0.3264], ["Na", "1a", 0.2207, 0.3972, 0.6029], ["Na", "1a", 0.336, 0.6526, 0.833], ["Na", "1a", 0.4415, 0.987, 0.9078], ["Na", "1a", 0.5581, 0.6917, 0.482], ["Na", "1a", 0.6293, 0.3131, 0.4396], ["Na", "1a", 0.7457, 0.357, 0.0553], ["Mn", "1a", 0.242, 1.001, 0.2289], ["Mn", "1a", 0.3131, 0.3926, 0.1841], ["Mn", "1a", 0.8636, 0.6016, 0.7505], ["Mn", "1a", 0.9451, 0.996, 0.7039], ["P", "1a", 0.0168, 0.7961, 0.5051], ["P", "1a", 0.1692, 0.1989, 0.4287], ["P", "1a", 0.2983, 0.3055, 0.9202], ["P", "1a", 0.4659, 0.944, 0.6553], ["P", "1a", 0.5132, 0.6813, 0.1667], ["P", "1a", 0.6702, 0.3147, 0.7591], ["P", "1a", 0.7175, 0.0455, 0.2805], ["P", "1a", 0.8936, 0.6828, 0.0121], ["O", "1a", 0.0396, 0.7892, 0.6456], ["O", "1a", 0.031, 0.5759, 0.1403], ["O", "1a", 0.1531, 0.2019, 0.2895], ["O", "1a", 0.1616, 0.4286, 0.7945], ["O", "1a", 0.2063, 0.8123, 0.4226], ["O", "1a", 0.2158, 0.1644, 0.0062], ["O", "1a", 0.2346, 0.3465, 0.4142], ["O", "1a", 0.2874, 0.9444, 0.7507], ["O", "1a", 0.3201, 0.8257, 0.1395], ["O", "1a", 0.3639, 0.0425, 0.5043], ["O", "1a", 0.3645, 0.3859, -0.0032], ["O", "1a", 0.4829, 0.5636, 0.1159], ["O", "1a", 0.5104, 0.2219, 0.8634], ["O", "1a", 0.5639, 0.3996, 0.6193], ["O", "1a", 0.5688, 0.7747, 0.6653], ["O", "1a", 0.57, 0.9535, 0.2755], ["O", "1a", 0.6139, 0.0279, 0.675], ["O", "1a", 0.6113, 0.2164, 0.266], ["O", "1a", 0.6164, 0.6002, 0.3071], ["O", "1a", 0.6767, 0.7697, 0.0613], ["O", "1a", 0.6968, 0.4298, 0.8145], ["O", "1a", 0.826, 0.9551, 0.4318], ["O", "1a", 0.8422, 0.5877, 0.9444], ["O", "1a", 0.868, 0.1771, 0.7803], ["O", "1a", 0.895, 0.0427, 0.185], ["O", "1a", 0.9463, 0.6502, 0.5199], ["O", "1a", 0.9738, 0.8208, 0.9159], ["O", "1a", 0.979, 0.1798, 0.5096]], "relaxed_in": "r²SCAN+U (U = 1.7 eV on Mn)", "starting_structure": "a calculated one from the Materials Project"}, "ground_state": {"method": "r²SCAN+U", "program": "dft", "energy_above_hull_meV_per_atom": 2, "band_gap_eV": 3.76, "magnetic_order": "ferrimagnetic"}, "notes_on_the_results": {"notes": ["The valence top is in the spin of the negative moments, and the conduction bottom in the other.", "The remaining notes are on the crystal's structure and ground state.", "The crystal's relaxation moved far from the starting structure.", "Its opposed Mn moments are equal, as in an antiferromagnet, and it counts as ferrimagnetic only because no symmetry relates their sites."], "on_the_method": {"known_error": "We have no test on such salts of divalent manganese, and in our tests on ten ionic halides without moments, to which it gave 4 to 6 eV, HSE06 was 1.1 to 2.6 eV narrower than the measured band gap."}}, "run_times": {"this_property": ["HSE06 single point with band energies (48 atoms, 12 k-points, bands at 6 k-points, spin-polarised): 2.2 min on 32 vCPUs (Intel Xeon)."]}}